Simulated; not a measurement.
{"formula": "CsLiUCl5", "space_group": "C2/c", "property": "magnetic ground state among collinear orders", "method": {"name": "r²SCAN+U (U = 1 eV on uranium)", "program": "dft", "known_error": "On oxides and halides of Ce and uranium we have tested it on only two measured magnets, which are too few to give its error."}, "notes": ["The moments are spins alone, and a site's is that within a sphere whose radius is about 0.4 of its atom's shortest bond.", "The values with spin–orbit coupling rest on a further run, with no atom moved and the spins started along c. All the others leave it out. A small change in an actinide's spin doesn't show that the coupling matters little.", "The moments on uranium are the spins alone, without the orbital moment, which opposes the spin and is usually as large or larger. The real moments on uranium, and their order, may be quite different, or they may vanish.", "In our tests on UO₂, CeO₂ and CeF₃, the gap in r²SCAN+U was about 1 to 3 eV too narrow (against the measured gaps in Chen and Kaltsoyannis, J. Phys. Chem. C 126, 11426, 2022; Lukens et al., Chemical Science, 2023; and Itoh et al., Journal of Luminescence, 2009).", "With spin–orbit coupling a gap in r²SCAN+U is usually too narrow, so it needn't be nearer the real one than the gap without."], "caution": "Some of these results are doubtful; see the notes after them.", "values": {"magnetic_order": "ferromagnetic", "kind_of_order_is_decided_in_this_method": false, "net_moment_μB_per_formula_unit": 3.0, "magnetisation_T": 0.13, "site_moments_μB": {"U": 2.72}, "with_spin_orbit": {"sizes_of_spin_moments_μB": {"U": 2.61}, "net_spin_moment_μB_per_formula_unit": 2.9}, "without_it_on_the_same_k_points": {"sizes_of_spin_moments_μB": {"U": 2.72}, "net_spin_moment_μB_per_formula_unit": 3.0}, "list_of_orders": [{"order": "spins opposed in none of the U–U pairs at 5.18 Å and half at 7.77 Å", "energy_meV_per_magnetic_atom": -0.2}, {"order": "spins opposed in none of the U–U pairs at 5.18 Å and all at 7.77 Å", "energy_meV_per_magnetic_atom": -0.1}, {"order": "parallel spins", "energy_meV_per_magnetic_atom": 0}, {"order": "spins opposed in half of the U–U pairs at 5.18 Å and all at 7.77 Å", "energy_meV_per_magnetic_atom": 0.9}, {"order": "spins opposed in all of the U–U pairs at 5.18 Å and all at 7.77 Å", "energy_meV_per_magnetic_atom": 2.2}]}, "structure": {"cell": {"a": 9.248, "b": 12.484, "c": 10.362, "beta": 112.81}, "sites": [["Cs", "4e", 0, 0.3476, 0.25], ["Li", "4e", 0, 0.6915, 0.25], ["U", "4a", 0, 0, 0], ["Cl", "4e", 0, 0.0772, 0.25], ["Cl", "8f", 0.1004, 0.2021, 0.6095], ["Cl", "8f", 0.1949, 0.4258, 0.9176]], "relaxed_in": "r²SCAN+U (U = 1 eV on uranium)", "starting_structure": "a calculated one from the Alexandria database"}, "ground_state": {"method": "r²SCAN+U", "program": "dft", "energy_above_hull_meV_per_atom": 41}, "notes_on_the_results": {"notes": ["By their coarse meshes of k-points, the list's energies can be several meV off.", "The magnetic order is undecided, since the lowest states are too close to rank with confidence. One of them has opposed spins and no net moment, and the values are for another.", "This is the lowest state found from eight collinear starts. The list's distances and energies, per U, are from rougher runs with fewer k-points, on the structure relaxed from parallel spins. With the full k-points, and relaxed only where that promised a gain, the best other state (spins opposed in none of the pairs at 5.18 Å and all at 7.77 Å) lies within 0.1 meV per U of it. In the rougher runs, an opposed order at +2.2 meV per U has a gap in r²SCAN+U that is 0.22 eV wider than parallel spins'. The list leaves out further states, from +1.0 up.", "The electrons with a U may settle in several states, and this is the lowest that a search found in this cell."]}}